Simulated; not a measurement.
{"formula": "HfPd3", "space_group": "P6_3/mmc", "property": "relaxed structure and ground state", "method": {"name": "BEEF-vdW", "program": "VASP 6.6.1", "in_general": "The crystal is relaxed with density functional theory in VASP, a plane-wave PAW code, using BEEF-vdW, a nonlocal van der Waals functional that was trained on molecules, solids and surfaces, with spin. DFT starts from a learned potential's guess (PET-MAD or PET-OMat) where that lies near the starting structure, and from the starting structure too where the guess goes far. A few collinear magnetic orders are tried wherever a moment survives, and the relaxation keeps the starting symmetry unless such an order lowers it. All this is at 0 K, for perfectly ordered crystals, without zero-point energy, spin–orbit coupling or a Hubbard U. VASP gives the energies, forces and stresses, and our own optimiser moves the atoms and the cell, with the stress corrected for the finite cutoff."}, "structure": {"cell": {"a": 5.696, "c": 9.352}, "sites": [["Hf", "2a", 0, 0, 0], ["Hf", "2c", "1/3", "2/3", 0.25], ["Pd", "6g", 0.5, 0, 0], ["Pd", "6h", 0.8316, 0.6632, 0.25]], "relaxed_in": "BEEF-vdW", "starting_structure": "a measured one from the Crystallography Open Database", "before_relaxation": {"space_group": "P6_3/mmc", "cell": {"a": 5.595, "c": 9.192}, "sites": [["Hf", "2a", 0, 0, 0], ["Hf", "2c", "1/3", "2/3", 0.25], ["Pd", "6g", 0.5, 0, 0], ["Pd", "6h", 0.833, 0.666, 0.25]]}}, "values": {"volume_Å3_per_atom": 16.42, "density_g_per_cm3": 12.58, "formation_energy_eV_per_atom": -0.827, "band_gap_eV": 0.0, "magnetic_order": "none"}, "measured": ["Measured at an unlisted temperature: a = 5.595 Å and c = 9.192 Å (Transactions of the Metallurgical Society of AIME 215, 976, 1959; COD 1523506). The relaxed volume is 5.5% larger. In the measured cell, the relaxed fractional coordinates put every atom within 0.02 Å of its measured place."], "notes_on_the_results": {"notes": ["Relaxed HfPd₃: space group P6_3/mmc, 16 atoms in the primitive cell, 16.42 Å³ per atom, 12.58 g/cm³", "Neighbours: Hf1 has 12 Pd (6 at 2.85 and 6 at 2.87 Å) [cuboctahedron]. Hf2 has 12 Pd (6 at 2.85 and 6 at 2.86 Å) [anticuboctahedron]. Pd1 has 4 Hf (2 at 2.85 and 2 at 2.86 Å) and 8 Pd at 2.85 Å [cuboctahedron]. Pd2 has 8 Pd (2 at 2.82, 4 at 2.85 and 2 at 2.88 Å) and 4 Hf (2 at 2.85 and 2 at 2.87 Å) [anticuboctahedron].", "Formation energy: −0.827 eV per atom, from hcp Hf (space group P6_3/mmc) and fcc Pd (space group Fm-3m, ferromagnetic in BEEF-vdW, unlike the real metal).", "Magnetism: no moments. No lower state came from starting with parallel spins.", "Band gap (BEEF-vdW): none, so it is a metal. Its electrons could fill whole bands, but these overlap the next by at least 1.06 eV. The density of states at the Fermi level, averaged over about 0.1 eV, is 0.17 per eV per atom."]}, "run_times": {"this_calculation": ["VASP, BEEF-vdW single point, 4 runs (16 atoms): from 87 s (144 k-points, light settings) to 15 min (245 k-points) on 32 vCPUs (AMD EPYC), summing to 24 min.", "The learned potential PET-OMat, finite-difference Hessian to precondition DFT's relaxation (16 atoms): 17 s on 4 vCPUs (AMD EPYC).", "VASP, BEEF-vdW relaxation (16 atoms, 108 k-points, 3 steps): 5.8 min on 32 vCPUs (Intel Xeon).", "VASP, BEEF-vdW single point with band energies (16 atoms, 245 k-points, bands at 60 k-points): 14 min on 32 vCPUs (AMD EPYC).", "Together these used 23 vCPU-hours."]}}